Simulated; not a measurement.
{"formula": "Sr5Se4S", "space_group": "I4/mmm", "property": "large polarons", "method": {"name": "r²SCAN+rVV10, by Fröhlich's model and Feynman's solution of it, from the band masses, the Born charges and the vibrations at Γ, with the response to a field in r²SCAN", "program": "dft", "known_error": "In our tests on six simple semiconductors and halides, the electrons' coupling lay within 20% of the value that follows from measurements in five (listed by Devreese, arXiv:cond-mat/0004497) and was half of it in CuCl (whose measured phonon we took from memory), and holes, edges of d or f bands and compounds of Pb, Bi or Po weren't tested."}, "notes": ["Spin–orbit coupling is left out. Where an edge is made of the levels of Se, other than s levels, it can change that carrier's mass severalfold, and the other values change with the mass.", "Masses are in electron masses, at the polar phonons' energy from each band edge, and α is the Fröhlich coupling. The model leaves out short-range forces, which can trap a carrier whatever its α.", "Here k is in the reciprocal vectors of the cell that is given.", "The remaining notes are on the crystal's structure and ground state.", "The gap in r²SCAN+rVV10 is typically 20 to 30% too narrow, by our tests."], "caution": "Some of these results are doubtful; see the notes after them.", "structure": {"cell": {"a": 4.384, "c": 30.978}, "sites": [["Sr", "2a", 0, 0, 0], ["Sr", "4e", 0, 0, 0.1998], ["Sr", "4e", 0, 0, 0.4022], ["Se", "4e", 0, 0, 0.0992], ["Se", "4e", 0, 0, 0.3008], ["S", "2b", 0, 0, 0.5]], "relaxed_in": "r²SCAN+rVV10", "starting_structure": "a calculated one from the Alexandria database"}, "values": {"electron_frohlich_coupling": null, "electron_polaron_binding_meV": null, "electron_polaron_mass_m_e": null, "hole_frohlich_coupling": 2.19, "hole_polaron_binding_meV": 62, "hole_polaron_mass_m_e": 1.1, "mean_longitudinal_polar_phonon_meV": 27}, "ground_state": {"method": "r²SCAN+rVV10", "program": "dft", "energy_above_hull_meV_per_atom": 7, "magnetic_order": "none"}, "notes_on_the_results": {"notes": ["ε∞ is 4.64 and ε₀ is 10.3, and 1/ε∞ − 1/ε₀, as a mean over directions, is 0.119. The longitudinal polar modes that screen most lie between 25 and 31 meV.", "Electrons, at the zone-boundary point k = (0, 0, 1): the conductivity mass is 0.39, and α uses ⟨√m⟩² = 0.43. Summed over the polar modes, α is 1.75, and with a mean phonon of 27 meV the length √(ħ/2mω) is 18.0 Å. The polaron is bound by 48.9 meV, and its mass is 0.57. With the band's anisotropy, the coupling is taken to add to the polaron's mass as α = 1.97 would in a round band. By direction and band, the masses run from about 0.29 to 1.3 or more, so one mass stands for them only roughly. None of these numbers for the electrons counts as a value, since in r²SCAN+rVV10 another valley at a point near k = (0.5, 0.5, 0), or a flat stretch of the band, lies within 0.05 eV of their edge, and the model leaves that out.", "Holes, at Γ: the conductivity mass is 0.69, and α uses ⟨√m⟩² = 0.68, over 3 bands. Summed over the polar modes, α is 2.19, and with a mean phonon of 27 meV the length √(ħ/2mω) is 14.3 Å. The polaron is bound by 61.8 meV, and its mass is 1.1. With the band's anisotropy, the coupling is taken to add to the polaron's mass as α = 2.47 would in a round band. The bands' mixing, which is left out, would make the polaron heavier. By direction and band, the masses run from about 0.21 to 1.7 or more, so one mass stands for them only roughly."]}, "run_times": {"this_property": ["r²SCAN+rVV10 finite-difference Γ-point phonons with their ground state (10 atoms, 49 k-points): 30 s on 16 vCPUs (AMD EPYC).", "r²SCAN DFPT permittivity and Born charges with their ground state (10 atoms, 49 k-points, further k-points of its own for the field's response): 18 s on 16 vCPUs (AMD EPYC).", "r²SCAN+rVV10 single point with band energies, 2 runs (10 atoms, 49 k-points, bands at 49 k-points): 8 to 14 s each on 16 vCPUs (AMD EPYC).", "r²SCAN+rVV10 single point with band energies, 3 runs (10 atoms, 49 k-points): from 10 s (bands at 3 k-points) to 11 s (bands at 11 k-points) on 4 vCPUs (AMD EPYC), summing to 32 s.", "Together these used 21 vCPU-minutes."]}}